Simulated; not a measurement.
{"formula": "K3LaU2Se6", "space_group": "C2/m", "property": "magnetic ordering temperature, exchange couplings and magnons", "method": {"name": "r²SCAN+rVV10 fit to collinear orders' energies, with a classical Monte Carlo", "program": "The DFT code and UppASD 6.0.2", "known_error": "Our tests had too few crystals with such spins to give its error."}, "notes": ["These values belong to the calculated collinear order, which may well not be the real one, and another order would have others.", "The couplings are from the energies of collinear orders, with the relaxed crystal held. 16 runs were made, in cells of up to 24 atoms. The k-meshes have 30 to 60 points.", "The Curie–Weiss temperature is much rougher than an ordering temperature, and can have the wrong sign where couplings compete.", "With the same couplings, quantum spins S would have mean-field and Curie–Weiss temperatures (S + 1)/S times as large as these classical ones.", "The remaining notes are on the crystal's structure and ground state.", "A partly filled 5f shell has several states in r²SCAN, and a calculation can end in one that is up to 0.1 eV per atom above the lowest, with another gap and another ranking of the magnetic orders.", "The ground state's moments on uranium are the spins alone, without the orbital moments that spin–orbit coupling brings. The real moments on uranium, and their order, may be quite different, or they may vanish.", "r²SCAN puts the filled 5f levels of uranium too high and the empty ones too low, so the real gap may be much wider than r²SCAN's.", "With spin–orbit coupling a gap in r²SCAN+rVV10 is usually too narrow, so it needn't be nearer the real one than the gap without.", "r²SCAN+rVV10 can choose the wrong magnetic order, or give one to a crystal that really has none."], "caution": "Some of these results are doubtful; see the notes after them.", "values": {"neel_temperature_K": null}, "structure": {"cell": {"a": 7.521, "b": 13.046, "c": 7.958, "beta": 108.44}, "sites": [["K", "2a", 0, 0, 0], ["K", "4g", 0, 0.3346, 0], ["La", "2d", 0, 0.5, 0.5], ["U", "4h", 0, 0.1668, 0.5], ["Se", "4i", 0.2321, 0, 0.7136], ["Se", "8j", 0.2407, 0.3307, 0.7143]], "relaxed_in": "r²SCAN+rVV10", "starting_structure": "a calculated one from the Alexandria database"}, "ground_state": {"method": "r²SCAN+rVV10", "program": "dft", "energy_above_hull_meV_per_atom": 1, "magnetic_order": "antiferromagnetic"}, "notes_on_the_results": {"notes": ["Those differ slightly, which adds to the error of any difference between the runs, and can by itself fail a check.", "Because of the f moments of U, none of the figures below is given as a value.", "They are fitted to E = −Σ J e·e over pairs of unit vectors, so a positive J favours parallel spins. There are 7 couplings, out to 8.7 Å, which take in those of longer bonds. Of the couplings, 2 are too small to tell from none, and taken as none. The fit has no separate term for one bond within that reach, at 8.69 Å, so its coupling is either missing or taken in by others. The fit misses the energies by 0.05 meV per spin, where those energies span 17 meV per spin. The spins are U 3.0 μB, by the orders' net moments. Spin–orbit coupling is left out, and the functional describes the f moments of U badly, so what follows may be far from the truth. One of the orders lies 8.7 meV per spin below the calculated order.", "The chief couplings in meV, each with the first atom's number of such neighbours and how their spins lie: U–U +4.49 (1 at 4.35 Å, parallel), +3.37 (2 at 4.35 Å, half opposed), +3.78 (2 at 7.53 Å, opposed), +0.58 (4 at 7.53 Å, half opposed), −1.71 (2 at 8.69 Å, opposed).", "All of one atom's couplings add up to: U +0.37 meV. In such a sum each counts as positive where it favours this order. In the model, parallel spins lie 8.6 meV per spin below this order, with the structure held.", "Cooled in UppASD, the model ends in a spiral or canted state, 8.6 meV per spin below this order. That gain is 97.9% of the cooled state's energy. In that state the U–U pairs at 7.53 Å that are opposed in this order have a mean cosine of +1.00, and the U–U pairs at 8.69 Å that are opposed in this order have a mean cosine of +1.00.", "In a classical Monte Carlo (UppASD) the cooled state orders at 29 K, against 68 K in mean field. That state isn't the collinear order that was calculated. In one direction its order has next to no stiffness, since its layers or chains are hardly coupled or since couplings cancel, and a lone layer or chain of such spins never quite orders. So the Monte Carlo's figure is only an estimate: the temperature at which the order spreads across the finite sample that was simulated, or across one of its layers. Whether and where the real crystal orders would depend on its anisotropy and on quantum fluctuations, which are left out. The Curie–Weiss temperature is +68 K for these classical spins.", "The remaining notes are on the crystal's structure and ground state.", "The ground state's band edges weren't searched for again with spin–orbit coupling, so its gap with that may be too wide."]}, "run_times": {"this_property": ["r²SCAN+rVV10 single point, 5 runs (24 atoms, 32 k-points, spin-polarised): 40 s to 1.7 min each on 16 vCPUs, summing to 6.2 min.", "r²SCAN+rVV10 single point, 11 runs (spin-polarised): from 52 s (12 atoms, 60 k-points) to 4.5 min (24 atoms, 30 k-points) on 16 vCPUs, summing to 29 min.", "UppASD, classical Heisenberg Monte Carlo temperature scan with the model's ground state (4 spins and 22 couplings per cell, supercells of some thousands of spins): 81 s on 16 vCPUs (AMD EPYC).", "Together these used 9.8 vCPU-hours."]}}